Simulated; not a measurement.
{"series": "Guests making the same hops into vacancies of amorphous Ni₅₀Ta₅₀, in which only the guest changes", "guest": "W", "host": "amorphous Ni₅₀Ta₅₀", "what": "One W atom on a site of Ni or Ta, hopping into a vacancy of that site's element beside it. A real glass needn't diffuse by vacancies, which can close up, above all when it's warm.", "method": "Plane-wave PAW DFT in our DFT code, in neutral cells at the host's own lattice, with a Gaussian smearing of 0.1 eV and no vibrational terms. r²SCAN relaxed the atoms to about 0.025 eV/Å, and ran climbing-image elastic bands to 0.06, at the one k-point (¼, ¼, ¼) and without the program's default test that a top has only one unstable direction. Its energies are single points with a search for lower electronic states, on a shifted 2×2×2 mesh, with a smooth cutoff centred on 510 eV, and are extrapolated to no smearing. PBEsol and RPBE have the same structures, scaled to the host's volume in that functional, with no relaxation or search of their own, so a very low barrier can come out negative. They start from r²SCAN's state, or for a foreign guest from V to Ni afresh, with a moment on it.", "search": "The learned potential PET-MAD-S 1.6 tried 96 random vacancies, each with up to three of its nearest like atoms. 76 stayed open at both ends of a hop with a barrier, and each took its easiest such hop. r²SCAN ran 12 of them for the host's own atom, and these are among those that it confirmed. So they aren't a fair sample of all its sites, and probably favour that atom over a guest. A guest starts from that atom's band. The potential also relaxed three bowed paths for it, and r²SCAN ran the lowest that went another way, if that was about as low. Other neighbours' hops, and the vacancy's way back round the guest, weren't tried.", "definitions": "The substitution energy is that of exchanging a host atom for the guest, with both elements as reservoirs. It and the binding count from any lower state to which the host relaxed once its atom was put back (host_settled_by_eV). A vacancy's formation energy is against its own element too. The binding is positive where the guest makes the vacancy cheaper to form. The barrier is the path's top over its start. The activation over the host's own atom is the guest's barrier, less that atom's on the same hop and less the binding. An element's reference is its crystal, relaxed in each functional: body-centred cubic W; face-centred cubic Ni (μB an atom: 0.7 in r²SCAN, 0.6 in PBEsol, 0.7 in RPBE); body-centred cubic Ta. A rate is (kT/h) exp(−barrier/kT), with that prefactor assumed, for a guest that is already at the start. It ignores the hop back, and so is no rate of diffusion. Neighbours lie within 0.45 Å of the sum of the two covalent radii. Charges and volumes are Bader's, and are null where the program warned of unstable basins at or beside the guest, and for Be, whose charges proved erratic. Moments are Hirshfeld's, and in a host that is otherwise no magnet a small one on the cell alone may be an artefact. atoms_near lists those within 3.6 Å of the guest, by their x, y and z from it in Å. band is at the one k-point, and gives each image's distance of the guest from its start in Å, and its energy in eV. Of the other bands, an unfinished one was usually stopped as too high, so its top is no saddle, and one to no well ends under 0.05 eV below its top. band's_warnings are the program's own codes. estimated_change_at_a_relaxed_volume_eV comes from the pressures and the bulk modulus, and isn't included in any value.", "lab_check": "This missed its check. In 14 cases in glasses of metals alone, changes between guests in the main method's mean activation over the host's own atom were set against those in measured activation energies of diffusion (Hahn et al., 1987; Dörner and Mehrer, 1991; Sharma et al., 1994; Faupel et al., 2003). They were off by a mean of 0.28 eV, or 99% of their measured size, and 3 of the 6 over 0.3 eV had the right sign. No barrier, binding, substitution energy or vacancy's energy was checked by itself.", "known_errors": "Sites differ, and one guest's barriers in one host scatter by a median 60% of their mean. A missed path leaves a barrier too high. Twice as many bowed paths from another seed moved 48 barriers by a mean of 0.000 eV (0.0% of their mean size). Going from the one k-point to the mesh moved 1309 barriers of voids and vacancies by a mean of 0.05 eV (5% of their mean size), and a 3×3×3 mesh then moved 16 voids' barriers by a mean of 0.02 eV (1% of their mean size). VASP's r²SCAN, on the same structures, differed from 23 barriers by a mean of 0.005 eV (0.5% of their mean size). The test of a top's order left 13 voids' barriers unchanged, 12 of them in metallic glasses. Three more, in trial cells of nitrides, gave no comparison, as the repeat found a lower start. No larger cell was tried.", "the_host": {"cells": "3 periodic cells with no surface, chosen from four or five for a low energy and no strong Bragg peak, though so small a cell can be partly ordered or demixed. Learned potentials quenched them from the melt (NEP89, under 1 GPa, at about 2 and 8 K/ps). The learned PET-MAD-S 1.6 annealed each briefly and kept whichever of 450 or more local disturbances, swaps of unlike atoms among them, lowered it, and r²SCAN relaxed it to about zero stress. Such a glass can still settle further, and a deposited film can be more porous, less pure or crystalline.", "atoms_in_a_cell": {"Ni": 50, "Ta": 50}, "in_r²SCAN_without_spin": {"density_g_cm3": 13.91, "one_cell's_rough_bulk_modulus_GPa": 230, "states_at_the_Fermi_level_per_eV_and_atom": 0.83, "mean_Bader_charges_e": {"Ni": -0.81, "Ta": 0.81}}}, "over_the_hops": {"on_Ni_sites": {"substitution_energy_eV": {"count": 2, "mean": {"r²SCAN": 1.28, "PBEsol": 1.25, "RPBE": 1.17}, "r²SCAN's_range": [1.27, 1.28], "r²SCAN's_standard_error": 0.0, "methods'_agreement_beyond_0.05_eV": {"on_each_member's_sign": {"agree": 2, "disagree": 0}, "on_each_pair's_order": {"agree": 0, "disagree": 0, "too_close_to_tell": 1}}}, "binding_to_the_vacancy_eV": {"count": 2, "mean": {"r²SCAN": 0.19, "PBEsol": 0.21, "RPBE": 0.18}, "r²SCAN's_range": [0.18, 0.2], "r²SCAN's_standard_error": 0.01, "methods'_agreement_beyond_0.05_eV": {"on_each_member's_sign": {"agree": 2, "disagree": 0}, "on_each_pair's_order": {"agree": 0, "disagree": 0, "too_close_to_tell": 1}}}, "barrier_eV": {"count": 1, "mean": {"r²SCAN": 2.53, "PBEsol": 2.58, "RPBE": 2.27}, "methods'_agreement_beyond_0.05_eV": {"on_each_member's_sign": {"agree": 1, "disagree": 0}}}, "activation_over_the_host's_own_atom_eV": {"count": 1, "mean": {"r²SCAN": 0.23, "PBEsol": 0.23, "RPBE": 0.17}, "methods'_agreement_beyond_0.05_eV": {"on_each_member's_sign": {"agree": 1, "disagree": 0}}}}, "on_Ta_sites": {"substitution_energy_eV": {"count": 2, "mean": {"r²SCAN": 0.3, "PBEsol": 0.26, "RPBE": 0.28}, "r²SCAN's_range": [0.23, 0.37], "r²SCAN's_standard_error": 0.07, "methods'_agreement_beyond_0.05_eV": {"on_each_member's_sign": {"agree": 2, "disagree": 0}, "on_each_pair's_order": {"agree": 1, "disagree": 0}}}, "binding_to_the_vacancy_eV": {"count": 2, "mean": {"r²SCAN": -0.46, "PBEsol": -0.43, "RPBE": -0.4}, "r²SCAN's_range": [-0.46, -0.46], "r²SCAN's_standard_error": 0.0, "methods'_agreement_beyond_0.05_eV": {"on_each_member's_sign": {"agree": 2, "disagree": 0}, "on_each_pair's_order": {"agree": 0, "disagree": 0, "too_close_to_tell": 1}}}, "barrier_eV": {"count": 2, "mean": {"r²SCAN": 0.5, "PBEsol": 0.43, "RPBE": 0.51}, "r²SCAN's_range": [0.37, 0.63], "r²SCAN's_standard_error": 0.13, "methods'_agreement_beyond_0.05_eV": {"on_each_member's_sign": {"agree": 2, "disagree": 0}, "on_each_pair's_order": {"agree": 1, "disagree": 0}}}, "activation_over_the_host's_own_atom_eV": {"count": 2, "mean": {"r²SCAN": 0.76, "PBEsol": 0.72, "RPBE": 0.7}, "r²SCAN's_range": [0.58, 0.94], "r²SCAN's_standard_error": 0.18, "methods'_agreement_beyond_0.05_eV": {"on_each_member's_sign": {"agree": 2, "disagree": 0}, "on_each_pair's_order": {"agree": 1, "disagree": 0}}}}}, "hops": [{"hop": 1, "cell": 1, "between_sites_of": "Ni", "no_barrier": "From both sites the guest relaxed to within 1 Å of one place, so it makes no hop between them.", "substitution_energy_eV": {"r²SCAN": 1.28, "PBEsol": 1.25, "RPBE": 1.12}, "binding_to_the_vacancy_eV": {"r²SCAN": 0.2, "PBEsol": 0.19, "RPBE": 0.15}, "barrier_of_the_host's_own_atom_eV": {"r²SCAN": 0.93, "PBEsol": 0.86, "RPBE": 0.83}, "vacancy's_formation_energy_with_no_guest_eV": {"r²SCAN": 1.58, "PBEsol": 1.68, "RPBE": 1.55}, "in_r²SCAN": {"with_no_vacancy": {"distance_from_the_site_Å": 0.2, "neighbours": {"Ni": {"count": 3, "shortest_Å": 2.43, "mean_Å": 2.66}, "Ta": {"count": 9, "shortest_Å": 2.63, "mean_Å": 2.84}}, "charge_e": -0.73, "volume_Å³": 18.3, "moment_μB": 0.0}, "at_the_start": {"neighbours": {"Ni": {"count": 2, "shortest_Å": 2.66, "mean_Å": 2.95}, "Ta": {"count": 9, "shortest_Å": 2.59, "mean_Å": 2.85}}, "charge_e": -0.83, "volume_Å³": 20.4, "moment_μB": 0.0, "atoms_near": "Ta -0.12 -2.51 0.66; Ta -0.05 1.00 -2.41; Ni -0.52 1.47 2.16; Ta -2.30 -0.36 1.38; Ta 2.45 0.93 -0.91; Ta 1.86 0.29 2.06; Ta -2.00 2.03 -0.14; Ta 0.93 2.71 0.22; Ta 1.31 -1.59 -2.03; Ni 2.88 -1.47 0.24; Ta -0.27 -1.27 3.30"}}}, {"hop": 2, "cell": 1, "between_sites_of": "Ni", "barrier_eV": {"r²SCAN": 2.53, "PBEsol": 2.58, "RPBE": 2.27}, "end_over_start_eV": {"r²SCAN": 2.21, "PBEsol": 2.34, "RPBE": 2.05}, "substitution_energy_eV": {"r²SCAN": 1.27, "PBEsol": 1.26, "RPBE": 1.22}, "binding_to_the_vacancy_eV": {"r²SCAN": 0.18, "PBEsol": 0.22, "RPBE": 0.22}, "activation_over_the_host's_own_atom_eV": {"r²SCAN": 0.23, "PBEsol": 0.23, "RPBE": 0.17}, "barrier_of_the_host's_own_atom_eV": {"r²SCAN": 2.12, "PBEsol": 2.13, "RPBE": 1.87}, "vacancy's_formation_energy_with_no_guest_eV": {"r²SCAN": 0.81, "PBEsol": 0.81, "RPBE": 0.8}, "log10_of_the_hop's_rate_per_s": {"100 °C": {"r²SCAN": -21.2, "PBEsol": -21.9, "RPBE": -17.7, "spread": 4.2}, "400 °C": {"r²SCAN": -5.8, "PBEsol": -6.2, "RPBE": -3.8, "spread": 2.4}}, "in_r²SCAN": {"with_no_vacancy": {"distance_from_the_site_Å": 0.5, "neighbours": {"Ni": {"count": 6, "shortest_Å": 2.41, "mean_Å": 2.59}, "Ta": {"count": 7, "shortest_Å": 2.71, "mean_Å": 2.95}}, "charge_e": -0.05, "volume_Å³": 16.7, "moment_μB": 0.0}, "at_the_start": {"neighbours": {"Ni": {"count": 5, "shortest_Å": 2.45, "mean_Å": 2.6}, "Ta": {"count": 7, "shortest_Å": 2.67, "mean_Å": 2.91}}, "charge_e": -0.28, "volume_Å³": 18.0, "moment_μB": 0.0, "atoms_near": "Ni -1.46 1.77 -0.88; Ni 1.26 -1.60 -1.40; Ni -2.34 0.21 0.83; Ta -0.53 1.50 2.15; Ta 1.70 -1.69 1.24; Ta 1.05 1.06 -2.33; Ni 2.68 0.35 -0.61; Ni -1.43 -0.01 -2.43; Ta -1.07 -2.54 -0.93; Ta -1.01 -1.93 2.00; Ta 2.21 1.42 1.77; Ta 0.91 3.10 -0.10"}, "at_the_top": {"neighbours": {"Ni": {"count": 3, "shortest_Å": 2.76, "mean_Å": 2.96}, "Ta": {"count": 8, "shortest_Å": 2.52, "mean_Å": 2.74}}, "charge_e": -0.81, "volume_Å³": 19.2, "moment_μB": 0.0, "atoms_near": "Ta -1.10 2.10 -0.84; Ta -0.33 -0.63 2.47; Ta 1.50 -1.77 -1.15; Ta -1.33 -2.33 -0.25; Ta 2.09 1.70 -0.40; Ni -1.76 -0.34 -2.11; Ta 2.44 -0.44 1.49; Ta -2.81 -0.33 0.74; Ni 0.74 -2.61 1.18; Ta 0.54 2.12 2.01; Ni 1.86 0.58 -2.49; Ni -1.95 1.83 2.02"}, "moving_most_across_the_top": "the guest", "at_the_end": {"neighbours": {"Ni": {"count": 3, "shortest_Å": 2.85, "mean_Å": 2.91}, "Ta": {"count": 8, "shortest_Å": 2.47, "mean_Å": 2.69}}, "charge_e": -1.04, "volume_Å³": 19.4, "moment_μB": 0.0}, "jump_Å": 2.67, "neighbours_left_behind": 7, "other_atoms_that_moved_over_1_Å": ["Ni 1.1"], "band": [[0.0, 0.0], [0.2, 0.13], [0.6, 0.89], [1.2, 1.93], [1.9, 2.04], [2.0, 2.14], [2.4, 2.47], [2.7, 2.34], [2.7, 2.17]], "moved_with_spin": false, "rise_in_the_cell's_pressure_from_start_to_top_GPa": 1.17, "estimated_change_at_a_relaxed_volume_eV": {"barrier": 0.0}}}, {"hop": 3, "cell": 2, "between_sites_of": "Ta", "barrier_eV": {"r²SCAN": 0.37, "PBEsol": 0.3, "RPBE": 0.38}, "end_over_start_eV": {"r²SCAN": -0.09, "PBEsol": -0.12, "RPBE": -0.06}, "substitution_energy_eV": {"r²SCAN": 0.23, "PBEsol": 0.19, "RPBE": 0.22}, "binding_to_the_vacancy_eV": {"r²SCAN": -0.46, "PBEsol": -0.43, "RPBE": -0.4}, "activation_over_the_host's_own_atom_eV": {"r²SCAN": 0.58, "PBEsol": 0.56, "RPBE": 0.53}, "barrier_of_the_host's_own_atom_eV": {"r²SCAN": 0.25, "PBEsol": 0.17, "RPBE": 0.26}, "vacancy's_formation_energy_with_no_guest_eV": {"r²SCAN": 1.51, "PBEsol": 1.63, "RPBE": 1.46}, "log10_of_the_hop's_rate_per_s": {"100 °C": {"r²SCAN": 7.9, "PBEsol": 8.8, "RPBE": 7.8, "spread": 1.0}, "400 °C": {"r²SCAN": 10.4, "PBEsol": 10.9, "RPBE": 10.3, "spread": 0.6}}, "in_r²SCAN": {"with_no_vacancy": {"distance_from_the_site_Å": 0.0, "neighbours": {"Ni": {"count": 4, "shortest_Å": 2.46, "mean_Å": 2.69}, "Ta": {"count": 10, "shortest_Å": 2.55, "mean_Å": 3.01}}, "charge_e": -0.38, "volume_Å³": 18.0, "moment_μB": 0.0}, "at_the_start": {"neighbours": {"Ni": {"count": 4, "shortest_Å": 2.48, "mean_Å": 2.69}, "Ta": {"count": 8, "shortest_Å": 2.81, "mean_Å": 2.98}}, "charge_e": -0.24, "volume_Å³": 19.6, "moment_μB": 0.0, "atoms_near": "Ni -1.22 -2.16 0.03; Ni -1.86 1.27 -1.15; Ni 2.05 1.81 -0.25; Ta -0.19 2.80 -0.06; Ta -1.41 -0.65 2.38; Ta 0.95 -2.01 -1.78; Ta 1.16 -2.21 1.47; Ta 2.84 -0.53 -0.21; Ta 1.27 0.40 2.67; Ni -2.28 1.53 1.20; Ta -1.75 -1.24 -2.38; Ta -3.28 -0.61 -0.11"}, "at_the_top": {"neighbours": {"Ni": {"count": 4, "shortest_Å": 2.51, "mean_Å": 2.73}, "Ta": {"count": 8, "shortest_Å": 2.57, "mean_Å": 3.14}}, "charge_e": -0.03, "volume_Å³": 19.3, "moment_μB": 0.0, "atoms_near": "Ni -2.28 1.04 -0.21; Ta 0.64 -2.25 -1.07; Ni 1.87 1.70 0.62; Ta -0.50 2.49 0.88; Ta 2.55 -0.72 0.67; Ni -1.53 -2.12 0.83; Ni 1.72 -0.26 -2.53; Ta -2.19 -1.49 -1.60; Ta 0.76 -2.33 2.21; Ni -1.19 2.68 -1.57; Ni -1.86 0.64 -2.68; Ta -1.68 -0.61 3.03; Ta 0.98 0.27 3.39; Ni 3.19 0.92 -1.35"}, "moving_most_across_the_top": "the guest", "at_the_end": {"neighbours": {"Ni": {"count": 7, "shortest_Å": 2.51, "mean_Å": 2.72}, "Ta": {"count": 6, "shortest_Å": 2.68, "mean_Å": 2.92}}, "charge_e": 0.12, "volume_Å³": 17.9, "moment_μB": 0.0}, "jump_Å": 1.93, "neighbours_left_behind": 6, "other_atoms_that_moved_over_1_Å": [], "band": [[0.0, 0.0], [0.2, 0.07], [0.6, 0.22], [0.9, 0.29], [1.3, 0.17], [1.7, -0.1], [1.9, -0.21]], "moved_with_spin": false, "rise_in_the_cell's_pressure_from_start_to_top_GPa": -0.35, "estimated_change_at_a_relaxed_volume_eV": {"barrier": -0.03}}}, {"hop": 4, "cell": 3, "between_sites_of": "Ta", "barrier_eV": {"r²SCAN": 0.63, "PBEsol": 0.55, "RPBE": 0.65}, "end_over_start_eV": {"r²SCAN": -0.81, "PBEsol": -0.88, "RPBE": -0.74}, "substitution_energy_eV": {"r²SCAN": 0.37, "PBEsol": 0.32, "RPBE": 0.34}, "binding_to_the_vacancy_eV": {"r²SCAN": -0.46, "PBEsol": -0.44, "RPBE": -0.39}, "activation_over_the_host's_own_atom_eV": {"r²SCAN": 0.94, "PBEsol": 0.89, "RPBE": 0.87}, "barrier_of_the_host's_own_atom_eV": {"r²SCAN": 0.15, "PBEsol": 0.1, "RPBE": 0.17}, "vacancy's_formation_energy_with_no_guest_eV": {"r²SCAN": 2.99, "PBEsol": 3.06, "RPBE": 2.75}, "log10_of_the_hop's_rate_per_s": {"100 °C": {"r²SCAN": 4.3, "PBEsol": 5.4, "RPBE": 4.1, "spread": 1.3}, "400 °C": {"r²SCAN": 8.4, "PBEsol": 9.0, "RPBE": 8.3, "spread": 0.7}}, "in_r²SCAN": {"with_no_vacancy": {"distance_from_the_site_Å": 0.1, "neighbours": {"Ni": {"count": 6, "shortest_Å": 2.49, "mean_Å": 2.75}, "Ta": {"count": 8, "shortest_Å": 2.62, "mean_Å": 2.97}}, "charge_e": -0.21, "volume_Å³": 17.5, "moment_μB": 0.0}, "at_the_start": {"neighbours": {"Ni": {"count": 5, "shortest_Å": 2.46, "mean_Å": 2.59}, "Ta": {"count": 7, "shortest_Å": 2.67, "mean_Å": 3.01}}, "charge_e": 0.05, "volume_Å³": 18.6, "moment_μB": 0.0, "atoms_near": "Ni 1.27 1.52 1.46; Ni -1.42 -0.79 -1.91; Ni 0.12 -2.43 -0.78; Ta -2.60 -0.33 0.50; Ni 0.62 2.54 -0.70; Ni 0.20 0.93 -2.54; Ta 1.88 -1.88 1.13; Ta -1.20 2.00 1.72; Ta -1.83 1.93 -1.29; Ta -0.85 -2.51 1.61; Ta 0.56 -0.12 3.13; Ta 0.74 -1.36 -3.00; Ni -2.12 -0.58 2.77"}, "at_the_top": {"neighbours": {"Ni": {"count": 7, "shortest_Å": 2.4, "mean_Å": 2.74}, "Ta": {"count": 8, "shortest_Å": 2.7, "mean_Å": 3.37}}, "charge_e": 0.45, "volume_Å³": 19.0, "moment_μB": 0.0, "atoms_near": "Ni 0.17 1.59 1.79; Ni -0.75 0.96 -2.22; Ni -0.96 -2.36 -0.36; Ni -0.41 2.61 -0.36; Ta 0.94 -2.00 1.55; Ni -2.37 -0.68 -1.52; Ni 1.44 -2.32 -1.04; Ta -0.32 -1.40 -2.68; Ni 2.09 2.31 0.50; Ta 2.48 0.37 2.20; Ni 3.13 -1.31 0.52; Ta -0.44 -0.13 3.42; Ta -2.78 1.91 -0.95; Ta -2.24 1.92 2.01"}, "moving_most_across_the_top": "the guest", "at_the_end": {"neighbours": {"Ni": {"count": 8, "shortest_Å": 2.53, "mean_Å": 2.69}, "Ta": {"count": 6, "shortest_Å": 2.83, "mean_Å": 3.14}}, "charge_e": 0.41, "volume_Å³": 17.5, "moment_μB": 0.0}, "jump_Å": 2.43, "neighbours_left_behind": 7, "other_atoms_that_moved_over_1_Å": [], "band": [[0.0, 0.0], [0.4, 0.28], [1.1, 0.71], [1.6, 0.41], [2.0, -0.21], [2.4, -0.71], [2.4, -0.74]], "moved_with_spin": false, "rise_in_the_cell's_pressure_from_start_to_top_GPa": -0.42, "estimated_change_at_a_relaxed_volume_eV": {"barrier": -0.02}}}], "run_times": ["r²SCAN relaxations and elastic bands in our DFT code, for a hop into a vacancy, 3 runs (99 atoms): 31 to 48 s each on one H100.", "searches for lower electronic states, and single points in r²SCAN, PBEsol and RPBE, in our DFT code, 6 runs (99 to 100 atoms): 58 to 183 s each on one H200.", "a search for paths on the learned potential PET-MAD-S 1.6, 4 runs (99 atoms): 309 to 485 s each on 4 vCPUs (Intel Xeon).", "r²SCAN relaxations and elastic bands in our DFT code, for a hop into a vacancy, 4 runs (99 atoms): 425 to 1,676 s each on 16 vCPUs (AMD EPYC 9755, Intel Xeon 6975P-C).", "searches for lower electronic states, and single points in r²SCAN, PBEsol and RPBE, in our DFT code, 8 runs (99 to 100 atoms): 1,709 to 18,728 s each on 16 vCPUs (AMD EPYC, AMD EPYC 9755, AMD EPYC 9R45, Intel Xeon, Intel Xeon 6975P-C).", "r²SCAN relaxations in our DFT code, of a guest on the host's site, 4 runs (100 atoms): 161 to 256 s each on 8 vCPUs (AMD EPYC).", "r²SCAN relaxations and elastic bands in our DFT code, for a hop into a vacancy (99 atoms): 27 s on one H200.", "r²SCAN relaxation of an element's crystal in our DFT code, 3 runs (1 atoms): 7 to 11 s each on 8 vCPUs (AMD EPYC).", "PBEsol relaxation of an element's crystal in our DFT code, 3 runs (1 atoms): 7 to 8 s each on 8 vCPUs (AMD EPYC).", "RPBE relaxation of an element's crystal in our DFT code, 3 runs (1 atoms): 8 to 9 s each on 8 vCPUs (AMD EPYC).", "searches for lower electronic states, and single points in r²SCAN, PBEsol and RPBE, in our DFT code (100 atoms): 60 s on one H100."]}